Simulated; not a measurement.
{"formula": "Mg2SbSe", "space_group": "R-3m", "property": "plasma frequency and Fermi velocity", "method": {"name": "r²SCAN", "program": "The DFT code and BoltzTraP2 26.3.1", "known_error": "In our tests on 28 metals, its plasma frequencies missed the measured ones by 13% in the median and were mostly too high, most of all in the magnets Fe and FeSn, at 1.7 and 2.6 times the measured."}, "notes": ["BoltzTraP2 interpolated the bands from 598 irreducible k-points. The sums over the Fermi surface are at 300 K, without spin–orbit coupling. The plasma frequency is Drude's, unscreened. All electrons are taken to have one mean free path λ, which isn't calculated. Correlations that make electrons heavier are left out."], "values": {"plasma_frequency_eV": 4.66, "rms_fermi_velocity_1e5_m_per_s": 8.49, "resistivity_times_mean_free_path_1e-16_ohm_m2": 20.8, "lowest_plasma_frequency_eV": 0.57, "highest_plasma_frequency_eV": 5.69, "resistivity_times_mean_free_path_along_best_axis_1e-16_ohm_m2": 14.0, "resistivity_times_mean_free_path_along_worst_axis_1e-16_ohm_m2": 712}, "structure": {"cell": {"a": 3.845, "c": 21.431}, "sites": [["Mg", "6c", 0, 0, 0.2402], ["Sb", "3a", 0, 0, 0], ["Se", "3b", 0, 0, 0.5]], "relaxed_in": "r²SCAN", "starting_structure": "a calculated one from the Alexandria database"}, "ground_state": {"method": "r²SCAN", "program": "dft", "energy_above_hull_meV_per_atom": 109, "magnetic_order": "none"}, "notes_on_the_results": {"notes": ["The plasma frequency is 5.69 eV in the ab plane and 0.57 along c, with a root mean square of 4.66. On their own k-mesh, these sums have 0.26 states per eV and atom at the Fermi level.", "The resistivity times λ is 14.0 × 10⁻¹⁶ Ω m² in the ab plane and 712 along c, with a harmonic mean of 20.8."]}, "run_times": {"this_property": ["r²SCAN single point with band energies, 5 runs (4 atoms, 500 k-points): from 9 s (bands at 98 k-points) to 18 s (bands at 598 k-points) on 4 vCPUs (Intel Xeon), summing to 69 s.", "BoltzTraP2, band interpolation and Boltzmann transport, 3 runs (4 atoms, 2 bands): from 7 s (266 irreducible k-points) to 9 s (98 irreducible k-points) on 4 vCPUs (AMD EPYC), summing to 23 s.", "Together these used 6.1 vCPU-minutes."]}}